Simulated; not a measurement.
{"material": "amorphous SiO₂/largely crystalline HfO₂ with an oxide layer of 75% Ra and 25% Ta", "family": "dipole layers between amorphous silica and largely crystalline hafnia", "design": {"dopant": "Ra", "codopant": "Ta", "share": 25}, "added_cations_1e14_per_cm2": {"Ra": 5.44, "Ta": 1.81}, "method": "Learned potentials made this structure. NEP89 quenched the two films, and PET-MAD relaxed them, and then, with every mass set to 25 u, melted the middle of the stack at 5000 K, held it at 3200 K for 4.5 ps, cooled it to 1400 K in 9 ps and then to 100 K, and relaxed it. r²SCAN at 500 eV (PAW, Γ point, dipole correction) then relaxed it for up to 12 steps, towards 0.12 eV/Å. Atoms tagged 0 stayed where the potentials put them, and those tagged 2 moved as one body. The undoped stacks' and crystalline oxides' values were calculated beforehand in the DFT code, with the same PAW files. A threshold shift is the vacuum step of a blank, which is the same stack with a layer of HfO₂, less this stack's.", "check_against_measurements": "This method missed its check: for six elements, differences between mean shifts were 0.32 V off, where 0.25 was allowed and predicting no change gives 0.44. That supports a large change's direction, and not its size. The other quantities are unchecked. No measured shift was compared for Ra.", "limits": "There is no silicon channel, gate metal or fixed charge, and the layer was put at the interface by hand. The potentials have no explicit long-range electrostatics. PET-MAD's energies favour large dipoles more than r²SCAN's do, so it probably exaggerates differences between layers. The slab's free faces can set its gap. The melt's height is fixed by an assumed volume for each oxide, which the added thickness mostly repeats.", "note": "This is one small glass. Its step scatters from glass to glass by 0.6 to 1.2 V, depending on the layer, so only the mean of many is a prediction. A state's shares are as the DFT code divides it among the atoms, and another division would give other shares.", "zero_of_the_shifts": "The blank only adds HfO₂ to HfO₂, which should shift nothing, yet its vacuum step lies 0.26 ± 0.05 V from that of the stack with no layer, for an unknown cause. So the zero of these shifts is unsure by about that much, and those from the blank were mostly more negative than the measured ones.", "threshold_shift_of_all_cells_V": {"mean": -0.951, "standard_error": 0.089, "cells": 128, "mean_from_the_stack_with_no_layer": -0.686}, "r2SCAN": {"vacuum_step_hafnia_less_silica_eV": -1.744, "slab_gap_eV": 3.752, "highest_filled_state_shares": {"O": 0.93, "Si": 0.03, "Hf": 0.0, "Ta": 0.0, "Ra": 0.03}, "lowest_empty_state_shares": {"O": 0.4, "Si": 0.0, "Hf": 0.59, "Ta": 0.01, "Ra": 0.0}, "threshold_shift_V": 0.185, "largest_force_left_eV_per_angstrom": 0.047, "dopants": {"Ra": {"effective_coordination_number": 6.18, "oxygen_bond_angstrom": 2.817, "share_of_its_oxygens_on_Si": 0.23, "share_of_its_oxygens_on_Hf": 0.77}, "Ta": {"effective_coordination_number": 5.26, "oxygen_bond_angstrom": 1.962, "share_of_its_oxygens_on_Si": 0.3, "share_of_its_oxygens_on_Hf": 0.5}}, "Si_O_Si_bridges": 44, "oxygens_on_one_Si": 8, "O_O_bonds": 0}, "structure_from_the_learned_potentials": {"cell_angstrom": [10.5, 10.5, 30.0], "elements": "O O Si O O O O Si Si O O Si O O O Si O O Si Si Si O O Si O O O Si O O Si Si O O O O O Si Si O O O Si Si O O Si O O Si O O O O O O O O O Si O Si Si O O O O Si Si O O Si O Hf O Hf O Hf Hf O O Hf Hf O O O O Hf O O O O O O O Hf O Hf O Hf O Hf O O Hf O O Hf O O O Hf O Hf O O O O O Hf O O O Hf O O O O Hf Hf O Hf Hf Hf O O O Hf O O O O O Hf Ta O Ra Ra O Ra O O O O Ra O O O O O Ra Ra Ta", "tags": "0111010001010011100100100000110011000100101011101110101000011010111101111122111211212222112221121111121221112222222211111211121212211212222112221111111111111111111", "positions_angstrom": [[2.293, 9.936, 7.193], [7.835, 0.469, 9.97], [3.493, 6.156, 11.528], [3.144, 4.588, 11.44], [10.026, 10.475, 7.398], [6.908, 7.558, 11.758], [7.614, 9.796, 6.09], [3.198, 8.731, 6.599], [0.568, 2.601, 8.666], [6.428, 3.915, 12.88], [9.346, 1.275, 5.302], [4.065, 10.444, 11.567], [1.461, 1.271, 8.674], [9.196, 4.045, 5.433], [6.909, 1.704, 14.408], [5.216, 5.381, 9.308], [4.466, 6.531, 12.784], [6.15, 9.936, 8.245], [1.002, 10.329, 8.093], [8.181, 6.628, 12.272], [3.392, 6.002, 7.475], [3.493, 7.612, 7.752], [8.155, 5.251, 11.427], [0.441, 7.893, 5.799], [5.853, 1.203, 6.284], [0.282, 7.858, 7.44], [1.754, 5.787, 7.542], [6.083, 5.442, 6.741], [4.501, 8.885, 11.867], [5.25, 0.479, 10.615], [0.398, 6.431, 8.251], [9.341, 2.633, 6.222], [6.046, 4.332, 10.248], [3.99, 0.628, 13.024], [2.081, 8.043, 5.527], [0.166, 2.857, 7.124], [4.703, 9.292, 6.117], [6.304, 3.18, 14.327], [6.062, 10.117, 6.629], [10.09, 9.16, 5.218], [2.336, 7.826, 17.154], [6.029, 2.026, 8.744], [1.719, 3.772, 11.32], [9.2, 10.286, 5.993], [0.741, 9.556, 9.56], [1.389, 3.544, 9.728], [1.001, 10.244, 11.042], [9.614, 5.577, 7.655], [10.185, 0.874, 11.178], [7.141, 3.995, 11.431], [9.583, 2.502, 9.314], [6.267, 6.156, 8.184], [0.569, 4.835, 11.836], [4.55, 5.86, 6.274], [2.615, 0.106, 10.882], [10.116, 6.56, 5.287], [7.469, 5.895, 5.968], [5.995, 3.833, 6.745], [8.076, 2.392, 7.202], [6.302, 0.563, 9.41], [2.055, 6.956, 11.729], [9.087, 5.544, 6.078], [8.915, 1.59, 10.422], [3.85, 4.76, 8.445], [0.853, 9.595, 12.499], [9.742, 7.147, 12.093], [4.46, 6.488, 10.252], [0.521, 6.398, 11.409], [6.465, 2.39, 7.227], [8.019, 2.62, 11.338], [0.361, 6.543, 9.817], [5.504, 7.822, 12.578], [2.819, 7.003, 20.789], [8.06, 8.704, 20.705], [4.603, 0.546, 22.773], [8.095, 1.808, 24.352], [6.981, 3.964, 15.632], [0.825, 6.437, 20.66], [10.383, 3.66, 19.014], [6.341, 2.959, 24.781], [7.675, 9.096, 18.848], [2.774, 8.351, 18.99], [9.841, 4.394, 23.25], [0.58, 10.467, 15.835], [4.602, 5.796, 22.768], [9.848, 0.518, 24.726], [1.092, 0.552, 22.768], [4.597, 7.056, 24.349], [3.464, 4.439, 20.744], [2.862, 2.816, 17.919], [9.851, 8.209, 24.779], [8.098, 8.524, 22.966], [4.6, 8.523, 22.96], [6.425, 9.953, 21.184], [6.476, 7.254, 20.848], [4.596, 1.808, 24.352], [5.437, 1.581, 19.503], [4.634, 6.097, 20.723], [7.203, 6.302, 18.756], [6.027, 7.915, 18.284], [3.024, 1.599, 20.526], [1.093, 1.809, 24.351], [0.002, 2.525, 17.447], [1.092, 3.276, 22.959], [1.094, 7.059, 24.346], [2.814, 9.653, 21.087], [8.404, 4.168, 18.754], [1.573, 1.427, 16.786], [6.352, 0.518, 24.724], [4.595, 3.27, 22.957], [2.844, 5.766, 24.711], [9.848, 9.646, 23.252], [8.091, 5.802, 22.769], [2.844, 4.389, 23.247], [8.092, 3.275, 22.961], [1.086, 5.799, 22.766], [8.534, 8.871, 15.107], [1.013, 5.302, 19.032], [4.355, 6.824, 18.824], [3.082, 2.173, 14.022], [0.892, 8.138, 19.639], [2.845, 8.206, 24.777], [0.152, 2.072, 20.182], [4.551, 0.151, 20.623], [9.775, 4.603, 21.035], [6.346, 5.766, 24.725], [9.296, 7.115, 20.643], [6.345, 8.208, 24.782], [4.009, 3.017, 19.454], [6.351, 9.642, 23.255], [8.103, 0.551, 22.77], [1.197, 0.41, 20.477], [7.951, 5.555, 20.514], [6.344, 4.393, 23.252], [1.735, 10.465, 18.58], [9.843, 2.96, 24.779], [2.845, 0.517, 24.719], [8.097, 7.056, 24.353], [2.844, 2.958, 24.777], [5.542, 4.058, 18.143], [9.747, 9.901, 21.054], [1.097, 8.526, 22.955], [9.842, 5.768, 24.721], [2.848, 9.642, 23.252], [7.289, 7.557, 15.302], [6.302, 4.529, 21.095], [9.406, 0.653, 13.924], [5.677, 0.811, 16.586], [1.895, 2.566, 12.363], [10.079, 8.471, 17.345], [5.812, 6.328, 16.582], [3.263, 0.779, 15.6], [4.635, 9.394, 18.998], [8.313, 6.376, 16.464], [2.536, 8.975, 14.457], [6.271, 8.798, 16.558], [4.672, 3.231, 14.64], [7.855, 6.428, 13.827], [1.698, 2.804, 15.258], [5.827, 8.253, 14.088], [7.901, 1.765, 20.429], [3.239, 5.25, 16.621], [7.01, 4.958, 17.286]]}, "structure_after_r2SCAN": {"cell_angstrom": [10.5, 10.5, 30.0], "elements": "O O Si O O O O Si Si O O Si O O O Si O O Si Si Si O O Si O O O Si O O Si Si O O O O O Si Si O O O Si Si O O Si O O Si O O O O O O O O O Si O Si Si O O O O Si Si O O Si O Hf O Hf O Hf Hf O O Hf Hf O O O O Hf O O O O O O O Hf O Hf O Hf O Hf O O Hf O O Hf O O O Hf O Hf O O O O O Hf O O O Hf O O O O Hf Hf O Hf Hf Hf O O O Hf O O O O O Hf Ta O Ra Ra O Ra O O O O Ra O O O O O Ra Ra Ta", "tags": "0111010001010011100100100000110011000100101011101110101000011010111101111122111211212222112221121111121221112222222211111211121212211212222112221111111111111111111", "positions_angstrom": [[2.293, 9.936, 7.193], [7.843, 0.484, 9.94], [3.471, 6.176, 11.509], [3.122, 4.605, 11.444], [10.026, 10.475, 7.398], [6.873, 7.608, 11.695], [7.614, 9.796, 6.09], [3.198, 8.731, 6.599], [0.568, 2.601, 8.666], [6.457, 3.977, 12.861], [9.346, 1.275, 5.302], [4.041, 10.476, 11.542], [1.461, 1.271, 8.674], [9.196, 4.045, 5.433], [6.943, 1.837, 14.469], [5.21, 5.385, 9.307], [4.465, 6.552, 12.741], [6.15, 9.936, 8.245], [1.002, 10.329, 8.093], [8.141, 6.67, 12.225], [3.392, 6.002, 7.475], [3.493, 7.612, 7.752], [8.13, 5.296, 11.369], [0.441, 7.893, 5.799], [5.853, 1.203, 6.284], [0.282, 7.858, 7.44], [1.754, 5.787, 7.542], [6.083, 5.442, 6.741], [4.436, 8.905, 11.832], [5.256, 0.48, 10.608], [0.398, 6.431, 8.251], [9.341, 2.633, 6.222], [6.027, 4.33, 10.236], [3.972, 0.7, 12.972], [2.081, 8.043, 5.527], [0.166, 2.857, 7.124], [4.703, 9.292, 6.117], [6.328, 3.295, 14.332], [6.062, 10.117, 6.629], [10.09, 9.16, 5.218], [2.326, 7.992, 17.086], [6.029, 2.026, 8.744], [1.696, 3.787, 11.318], [9.2, 10.286, 5.993], [0.742, 9.549, 9.54], [1.381, 3.556, 9.721], [0.999, 10.256, 11.019], [9.614, 5.577, 7.655], [10.192, 0.891, 11.127], [7.144, 4.021, 11.407], [9.576, 2.525, 9.291], [6.267, 6.156, 8.184], [0.543, 4.851, 11.83], [4.55, 5.86, 6.274], [2.605, 0.139, 10.83], [10.116, 6.56, 5.287], [7.469, 5.895, 5.968], [5.995, 3.833, 6.745], [8.076, 2.392, 7.202], [6.304, 0.566, 9.409], [2.036, 6.965, 11.731], [9.087, 5.544, 6.078], [8.914, 1.607, 10.4], [3.85, 4.76, 8.445], [0.859, 9.598, 12.458], [9.707, 7.165, 12.047], [4.428, 6.499, 10.219], [0.5, 6.417, 11.403], [6.465, 2.39, 7.227], [8.022, 2.644, 11.311], [0.369, 6.549, 9.807], [5.473, 7.863, 12.53], [2.807, 7.188, 20.737], [8.053, 8.887, 20.634], [4.59, 0.746, 22.713], [8.082, 2.007, 24.292], [6.976, 4.147, 15.603], [0.818, 6.628, 20.575], [10.364, 3.859, 18.933], [6.328, 3.159, 24.721], [7.673, 9.279, 18.786], [2.768, 8.527, 18.893], [9.828, 4.593, 23.19], [0.582, 10.722, 15.78], [4.589, 5.995, 22.708], [9.835, 0.717, 24.666], [1.079, 0.751, 22.708], [4.584, 7.255, 24.289], [3.453, 4.635, 20.718], [2.924, 2.944, 17.876], [9.838, 8.408, 24.719], [8.085, 8.724, 22.906], [4.587, 8.722, 22.9], [6.405, 10.132, 21.132], [6.485, 7.429, 20.834], [4.583, 2.008, 24.292], [5.453, 1.794, 19.506], [4.623, 6.301, 20.651], [7.137, 6.491, 18.723], [6.021, 8.13, 18.176], [3.008, 1.777, 20.464], [1.08, 2.008, 24.291], [0.053, 2.818, 17.339], [1.079, 3.475, 22.899], [1.081, 7.258, 24.286], [2.813, 9.842, 21.038], [8.384, 4.365, 18.696], [1.588, 1.638, 16.712], [6.339, 0.717, 24.664], [4.582, 3.469, 22.897], [2.831, 5.966, 24.651], [9.835, 9.845, 23.192], [8.078, 6.001, 22.709], [2.83, 4.588, 23.187], [8.079, 3.474, 22.901], [1.074, 5.999, 22.706], [8.582, 8.962, 14.947], [1.027, 5.479, 18.972], [4.353, 7.044, 18.775], [3.132, 2.282, 13.999], [0.886, 8.322, 19.568], [2.832, 8.406, 24.717], [0.129, 2.23, 20.059], [4.55, 0.332, 20.541], [9.757, 4.776, 20.991], [6.333, 5.966, 24.665], [9.28, 7.29, 20.557], [6.332, 8.407, 24.722], [4.021, 3.211, 19.427], [6.338, 9.841, 23.195], [8.09, 0.75, 22.71], [1.185, 0.588, 20.394], [7.933, 5.734, 20.44], [6.331, 4.592, 23.192], [1.723, 10.648, 18.516], [9.83, 3.159, 24.719], [2.832, 0.716, 24.659], [8.084, 7.255, 24.293], [2.831, 3.157, 24.717], [5.482, 4.277, 18.107], [9.735, 10.09, 21.01], [1.084, 8.725, 22.895], [9.829, 5.967, 24.661], [2.835, 9.841, 23.192], [7.298, 7.722, 15.218], [6.289, 4.708, 21.05], [9.407, 0.784, 13.848], [5.623, 1.059, 16.667], [1.864, 2.582, 12.352], [10.096, 8.705, 17.247], [5.775, 6.521, 16.523], [3.253, 0.945, 15.553], [4.625, 9.621, 18.882], [8.286, 6.578, 16.444], [2.588, 9.095, 14.434], [6.328, 9.007, 16.469], [4.697, 3.354, 14.62], [7.806, 6.486, 13.778], [1.807, 3.056, 15.221], [5.787, 8.322, 14.027], [7.915, 1.992, 20.446], [3.202, 5.32, 16.531], [6.956, 5.169, 17.228]]}, "run_times": ["melt and quench of 2 cells with the learned potential PET-MAD, 64 runs (163 atoms): 2,093 to 5,482 s each on 4 vCPUs (AMD EPYC, Intel Xeon).", "r²SCAN relaxation, 128 runs (163 atoms): 359 to 2,235 s each on 16 vCPUs (AMD EPYC, Intel Xeon).", "HSE06 single point, 4 runs (163 atoms): 521 to 1,198 s each on 16 vCPUs (AMD EPYC, Intel Xeon)."]}